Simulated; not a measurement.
{"material": "amorphous SiO₂/largely crystalline HfO₂ with an oxide layer of 75% V and 25% Mg", "family": "dipole layers between amorphous silica and largely crystalline hafnia", "design": {"dopant": "Mg", "codopant": "V", "share": 75}, "added_cations_1e14_per_cm2": {"Mg": 1.81, "V": 5.44}, "method": "Learned potentials made this structure. NEP89 quenched the two films, and PET-MAD relaxed them, and then, with every mass set to 25 u, melted the middle of the stack at 5000 K, held it at 3200 K for 4.5 ps, cooled it to 1400 K in 9 ps and then to 100 K, and relaxed it. r²SCAN at 500 eV (PAW, Γ point, dipole correction) then relaxed it for up to 12 steps, towards 0.12 eV/Å. Atoms tagged 0 stayed where the potentials put them, and those tagged 2 moved as one body. The undoped stacks' and crystalline oxides' values were calculated beforehand in the DFT code, with the same PAW files. A threshold shift is the vacuum step of a blank, which is the same stack with a layer of HfO₂, less this stack's.", "check_against_measurements": "This method missed its check: for six elements, differences between mean shifts were 0.32 V off, where 0.25 was allowed and predicting no change gives 0.44. That supports a large change's direction, and not its size. The other quantities are unchecked. No measured shift was compared for V.", "limits": "There is no silicon channel, gate metal or fixed charge, and the layer was put at the interface by hand. The potentials have no explicit long-range electrostatics. PET-MAD's energies favour large dipoles more than r²SCAN's do, so it probably exaggerates differences between layers. The slab's free faces can set its gap. The melt's height is fixed by an assumed volume for each oxide, which the added thickness mostly repeats.", "note": "This is one small glass. Its step scatters from glass to glass by 0.6 to 1.2 V, depending on the layer, so only the mean of many is a prediction. A state's shares are as the DFT code divides it among the atoms, and another division would give other shares.", "zero_of_the_shifts": "The blank only adds HfO₂ to HfO₂, which should shift nothing, yet its vacuum step lies 0.26 ± 0.05 V from that of the stack with no layer, for an unknown cause. So the zero of these shifts is unsure by about that much, and those from the blank were mostly more negative than the measured ones. This layer's mean shift is negative from the blank and positive from the stack with no layer, so the calculation doesn't show which way it moves a threshold.", "threshold_shift_of_all_cells_V": {"mean": -0.154, "standard_error": 0.07, "cells": 122, "mean_from_the_stack_with_no_layer": 0.121}, "r2SCAN": {"vacuum_step_hafnia_less_silica_eV": -1.768, "slab_gap_eV": 1.881, "highest_filled_state_shares": {"O": 0.95, "Si": 0.0, "Hf": 0.01, "V": 0.03, "Mg": 0.01}, "lowest_empty_state_shares": {"O": 0.22, "Si": 0.0, "Hf": 0.03, "V": 0.74, "Mg": 0.0}, "threshold_shift_V": 0.994, "largest_force_left_eV_per_angstrom": 0.38, "dopants": {"Mg": {"effective_coordination_number": 3.98, "oxygen_bond_angstrom": 1.994, "share_of_its_oxygens_on_Si": 0.0, "share_of_its_oxygens_on_Hf": 0.62}, "V": {"effective_coordination_number": 3.99, "oxygen_bond_angstrom": 1.729, "share_of_its_oxygens_on_Si": 0.09, "share_of_its_oxygens_on_Hf": 0.57}}, "Si_O_Si_bridges": 47, "oxygens_on_one_Si": 2, "O_O_bonds": 0}, "structure_from_the_learned_potentials": {"cell_angstrom": [10.5, 10.5, 30.0], "elements": "O O O O O O Si O O O O Si O Si O O O O O O Si Si O O O Si O O Si Si O O Si O O O Si Si O O O Si O Si O Si O O O O O Si Si Si O O Si Si O Si O Si O Si O O O Si O O O Si O O O Hf O O O Hf Hf Hf O O O Hf Hf O O O O O O O O O O O Hf O O Hf O Hf O Hf O O Hf Hf O O Hf O O Hf Hf Hf O O O O O Hf Hf Hf O O O O O O Hf O O O Hf Hf O O Hf Hf O O O V O O O O O V O O Mg V O O O Mg O O V O O O V V O", "tags": "1000110101101101010001000110101111010011010010111001100011011011001000101211222212112122121222211111122121122121211221122221211112122112111222121111111111111111111111111", "positions_angstrom": [[0.123, 5.577, 12.694], [0.661, 9.747, 8.378], [6.392, 0.08, 6.114], [7.056, 6.276, 8.003], [9.122, 1.119, 11.936], [6.559, 4.451, 9.845], [3.548, 4.322, 8.625], [0.971, 0.408, 12.892], [1.014, 5.761, 5.756], [2.193, 8.819, 10.456], [6.278, 7.947, 13.167], [2.032, 4.522, 6.054], [3.743, 7.019, 11.738], [6.413, 9.376, 10.157], [0.21, 8.219, 6.26], [8.558, 2.101, 9.653], [8.786, 9.761, 7.103], [3.608, 5.407, 9.789], [6.623, 9.384, 8.528], [3.448, 2.837, 9.273], [7.683, 5.137, 8.934], [3.55, 8.587, 11.358], [4.848, 4.446, 7.656], [6.923, 8.059, 6.178], [3.56, 4.6, 5.403], [10.314, 6.106, 9.716], [4.967, 4.544, 11.908], [0.083, 6.417, 8.167], [1.631, 10.095, 9.623], [8.781, 2.547, 8.128], [7.238, 8.115, 10.776], [2.474, 4.687, 12.106], [1.718, 9.553, 13.397], [3.191, 9.404, 12.729], [0.452, 0.403, 6.0], [0.533, 2.909, 12.056], [10.4, 6.648, 6.557], [6.131, 1.59, 6.681], [0.641, 4.798, 10.221], [8.878, 7.574, 12.772], [1.228, 3.154, 5.606], [0.916, 4.457, 11.798], [7.602, 1.926, 7.24], [0.953, 1.858, 6.567], [0.098, 7.316, 10.754], [5.069, 4.354, 6.049], [8.75, 5.802, 9.928], [4.863, 9.157, 10.608], [7.119, 2.879, 11.773], [2.431, 1.623, 7.176], [10.278, 2.245, 7.621], [0.222, 1.33, 11.81], [7.861, 1.606, 11.039], [3.51, 1.493, 8.368], [5.62, 2.829, 5.729], [5.017, 1.381, 7.834], [7.384, 7.301, 12.2], [6.509, 4.371, 11.474], [8.871, 6.285, 6.07], [3.715, 5.434, 11.41], [0.81, 0.756, 10.409], [7.275, 6.494, 6.412], [7.14, 2.739, 16.238], [10.379, 7.172, 12.372], [2.263, 4.556, 7.666], [8.531, 4.134, 7.996], [6.894, 0.336, 10.741], [10.399, 9.663, 6.933], [6.222, 5.468, 5.657], [3.064, 0.186, 9.178], [0.88, 8.192, 13.128], [7.186, 9.444, 6.993], [1.758, 9.925, 14.983], [4.03, 10.237, 24.585], [4.045, 1.438, 20.913], [9.268, 8.152, 20.524], [9.266, 2.591, 22.584], [7.526, 7.797, 24.54], [7.532, 10.24, 24.588], [5.777, 3.838, 24.168], [4.16, 5.532, 19.199], [7.529, 1.18, 23.062], [5.662, 5.101, 15.59], [7.558, 1.454, 20.867], [4.028, 2.544, 24.535], [0.564, 0.116, 19.292], [4.032, 6.425, 23.062], [9.279, 0.061, 22.774], [9.283, 9.574, 19.055], [4.027, 4.988, 24.593], [1.831, 2.218, 16.096], [2.272, 2.584, 22.582], [0.532, 4.984, 24.597], [9.274, 7.838, 22.582], [5.781, 0.062, 22.77], [0.469, 1.518, 20.889], [9.21, 1.636, 18.808], [5.856, 6.762, 18.982], [2.368, 2.795, 20.44], [7.556, 6.707, 20.934], [2.271, 1.412, 19.015], [5.782, 9.09, 24.16], [5.775, 2.588, 22.579], [7.561, 5.496, 19.235], [7.527, 4.989, 24.597], [9.248, 2.8, 20.439], [5.78, 4.262, 18.59], [0.522, 2.542, 24.538], [9.276, 3.839, 24.172], [5.788, 8.124, 20.511], [5.781, 5.309, 22.778], [4.25, 0.029, 17.167], [7.529, 6.428, 23.067], [4.001, 9.171, 20.672], [7.485, 9.23, 20.756], [2.283, 9.087, 24.16], [0.533, 6.422, 23.065], [5.739, 1.049, 16.374], [9.333, 6.752, 19.032], [2.288, 7.834, 22.575], [7.522, 2.546, 24.54], [4.036, 7.795, 24.533], [9.281, 5.312, 22.785], [2.242, 8.031, 20.46], [4.029, 1.176, 23.06], [5.755, 2.785, 20.419], [5.726, 1.466, 18.921], [4.347, 8.338, 15.247], [0.804, 4.092, 20.33], [0.538, 7.793, 24.532], [9.935, 1.314, 15.182], [2.281, 5.306, 22.775], [9.28, 9.091, 24.165], [7.424, 3.956, 20.594], [0.559, 9.211, 20.812], [0.53, 10.234, 24.591], [7.495, 0.124, 19.182], [3.961, 0.103, 19.142], [2.566, 4.854, 15.857], [2.277, 0.058, 22.771], [0.528, 1.174, 23.065], [2.278, 3.838, 24.168], [2.118, 6.424, 19.08], [5.782, 7.837, 22.575], [7.418, 0.316, 17.168], [6.415, 4.288, 16.723], [7.698, 5.296, 17.196], [0.615, 5.3, 17.651], [1.535, 7.476, 16.297], [2.929, 3.916, 18.324], [4.063, 3.98, 20.589], [0.877, 0.744, 15.755], [5.779, 9.358, 18.865], [4.036, 6.672, 20.885], [8.767, 1.659, 16.777], [5.803, 8.799, 14.682], [4.504, 2.835, 16.356], [5.816, 0.1, 14.674], [0.421, 0.174, 17.231], [5.2, 8.111, 17.201], [6.751, 8.361, 15.972], [9.309, 4.361, 19.136], [0.208, 5.526, 19.287], [2.212, 9.376, 18.927], [0.468, 6.673, 20.899], [3.858, 6.608, 17.41], [2.155, 6.258, 17.04], [2.947, 3.4, 16.675], [7.238, 5.67, 12.109]]}, "structure_after_r2SCAN": {"cell_angstrom": [10.5, 10.5, 30.0], "elements": "O O O O O O Si O O O O Si O Si O O O O O O Si Si O O O Si O O Si Si O O Si O O O Si Si O O O Si O Si O Si O O O O O Si Si Si O O Si Si O Si O Si O Si O O O Si O O O Si O O O Hf O O O Hf Hf Hf O O O Hf Hf O O O O O O O O O O O Hf O O Hf O Hf O Hf O O Hf Hf O O Hf O O Hf Hf Hf O O O O O Hf Hf Hf O O O O O O Hf O O O Hf Hf O O Hf Hf O O O V O O O O O V O O Mg V O O O Mg O O V O O O V V O", "tags": "1000110101101101010001000110101111010011010010111001100011011011001000101211222212112122121222211111122121122121211221122221211112122112111222121111111111111111111111111", "positions_angstrom": [[0.132, 5.424, 12.689], [0.661, 9.747, 8.378], [6.392, 0.08, 6.114], [7.056, 6.276, 8.003], [9.144, 1.078, 11.97], [6.567, 4.43, 9.837], [3.548, 4.322, 8.625], [0.888, 0.244, 13.087], [1.014, 5.761, 5.756], [2.262, 8.7, 10.36], [6.411, 7.808, 13.286], [2.032, 4.522, 6.054], [3.793, 6.976, 11.766], [6.44, 9.337, 10.16], [0.21, 8.219, 6.26], [8.589, 2.071, 9.655], [8.786, 9.761, 7.103], [3.62, 5.412, 9.785], [6.623, 9.384, 8.528], [3.448, 2.837, 9.273], [7.683, 5.137, 8.934], [3.573, 8.529, 11.332], [4.848, 4.446, 7.656], [6.923, 8.059, 6.178], [3.56, 4.6, 5.403], [10.339, 6.012, 9.701], [4.986, 4.5, 11.897], [0.083, 6.417, 8.167], [1.664, 10.017, 9.618], [8.781, 2.547, 8.128], [7.24, 8.068, 10.812], [2.489, 4.632, 12.057], [1.738, 9.407, 13.448], [3.168, 9.373, 12.675], [0.452, 0.403, 6.0], [0.634, 2.766, 12.098], [10.4, 6.648, 6.557], [6.131, 1.59, 6.681], [0.596, 4.651, 10.201], [8.957, 7.483, 12.74], [1.228, 3.154, 5.606], [0.936, 4.324, 11.776], [7.602, 1.926, 7.24], [0.953, 1.858, 6.567], [0.211, 7.178, 10.763], [5.069, 4.354, 6.049], [8.758, 5.798, 9.927], [4.893, 9.121, 10.613], [7.136, 2.824, 11.758], [2.431, 1.623, 7.176], [10.278, 2.245, 7.621], [0.261, 1.187, 11.923], [7.906, 1.559, 11.037], [3.51, 1.493, 8.368], [5.62, 2.829, 5.729], [5.017, 1.381, 7.834], [7.454, 7.215, 12.203], [6.526, 4.312, 11.46], [8.871, 6.285, 6.07], [3.736, 5.399, 11.404], [0.859, 0.571, 10.551], [7.275, 6.494, 6.412], [7.623, 1.897, 16.984], [10.452, 7.026, 12.37], [2.263, 4.556, 7.666], [8.531, 4.134, 7.996], [6.945, 0.281, 10.75], [10.399, 9.663, 6.933], [6.222, 5.468, 5.657], [3.064, 0.186, 9.178], [0.955, 8.02, 13.155], [7.186, 9.444, 6.993], [1.981, 9.534, 15.062], [4.606, 9.328, 25.289], [4.643, 0.528, 21.615], [9.853, 7.26, 21.222], [9.843, 1.682, 23.288], [8.103, 6.888, 25.244], [8.108, 9.331, 25.292], [6.354, 2.93, 24.872], [4.721, 4.68, 19.862], [8.105, 0.271, 23.767], [6.098, 4.301, 16.439], [8.132, 0.545, 21.538], [4.604, 1.636, 25.239], [1.151, -0.796, 19.907], [4.609, 5.516, 23.766], [9.856, -0.848, 23.478], [9.856, 8.67, 19.719], [4.603, 4.079, 25.297], [2.318, 1.412, 16.853], [2.849, 1.676, 23.287], [1.109, 4.075, 25.302], [9.851, 6.93, 23.286], [6.358, -0.847, 23.475], [1.038, 0.61, 21.574], [9.827, 0.739, 19.48], [6.432, 5.793, 19.802], [2.941, 1.869, 21.161], [8.18, 5.801, 21.658], [2.864, 0.515, 19.716], [6.358, 8.181, 24.864], [6.352, 1.679, 23.284], [8.161, 4.606, 19.959], [8.104, 4.08, 25.301], [9.814, 1.863, 21.138], [6.342, 3.361, 19.242], [1.099, 1.633, 25.242], [9.853, 2.93, 24.876], [6.368, 7.225, 21.22], [6.357, 4.4, 23.482], [4.824, -0.997, 17.851], [8.106, 5.519, 23.772], [4.562, 8.274, 21.422], [8.097, 8.316, 21.474], [2.859, 8.178, 24.865], [1.11, 5.513, 23.769], [6.271, 0.198, 17.104], [9.925, 5.849, 19.739], [2.865, 6.925, 23.28], [8.098, 1.637, 25.245], [4.613, 6.886, 25.237], [9.857, 4.403, 23.49], [2.821, 7.132, 21.168], [4.605, 0.267, 23.764], [6.311, 1.885, 21.094], [6.268, 0.61, 19.552], [4.416, 7.934, 15.345], [1.455, 3.219, 21.0], [1.114, 6.884, 25.236], [10.395, 0.634, 16.034], [2.857, 4.398, 23.479], [9.856, 8.182, 24.87], [7.973, 3.043, 21.276], [1.142, 8.327, 21.466], [1.107, 9.325, 25.295], [8.06, -0.808, 19.867], [4.556, -0.829, 19.883], [3.129, 4.068, 16.468], [2.854, -0.85, 23.476], [1.105, 0.265, 23.769], [2.855, 2.929, 24.872], [2.666, 5.529, 19.772], [6.358, 6.928, 23.28], [7.97, -0.56, 17.847], [6.977, 3.474, 17.476], [8.298, 4.446, 17.912], [1.175, 4.444, 18.339], [2.074, 6.635, 16.969], [3.513, 3.097, 18.909], [4.623, 3.076, 21.219], [1.355, -0.013, 16.391], [6.359, 8.542, 19.689], [4.565, 5.767, 21.587], [9.224, 0.91, 17.558], [5.972, 8.345, 14.944], [5.0, 1.906, 16.984], [6.176, -0.41, 15.247], [1.163, -0.866, 17.804], [4.958, 7.572, 17.238], [6.752, 7.66, 16.242], [9.913, 3.454, 19.889], [0.82, 4.633, 20.006], [2.828, 8.454, 19.614], [1.054, 5.77, 21.613], [4.358, 5.874, 18.102], [2.679, 5.385, 17.691], [3.498, 2.586, 17.281], [7.278, 5.593, 12.109]]}, "run_times": ["melt and quench of 2 cells with the learned potential PET-MAD, 64 runs (169 atoms): 4,422 to 5,879 s each on 4 vCPUs (AMD EPYC).", "r²SCAN relaxation, 128 runs (169 atoms): 109 to 1,428 s each on 16 vCPUs (AMD EPYC, Intel Xeon).", "HSE06 single point, 4 runs (169 atoms): 686 to 1,022 s each on 16 vCPUs (AMD EPYC)."]}